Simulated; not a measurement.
{"formula": "NiSi2", "space_group": "Fm-3m", "property": "dilute substitutional solute", "of": {"solute": "Mg"}, "method": {"name": "r²SCAN supercell, relaxed in a fixed cell and corrected for its strain", "program": "dft", "known_error": "In pure non-magnetic metals, plain r²SCAN missed 22 measured heats of solution by 0.13 eV on average and up to 0.5, 32 changes of volume by 0.6 Å³ and up to 3.8, with transition metals' the worst, and 18 bindings with a vacancy by 0.07 eV and up to 0.2, and all three heats at saturation were 0.3 to 0.7 eV too high; no compound was checked."}, "notes": ["One atom of Mg took the place of one of Si or Ni in a supercell of 48 atoms that repeats every 9.3 Å, and the atoms were relaxed in the fixed cell. Each of two unlike sites was calculated.", "No site between the atoms was calculated. Each relaxation kept its starting symmetry, so a lower form with less would have been missed. Zero-point motion and the entropy of vibrations are left out."], "structure": {"cell": {"a": 5.384}, "sites": [["Ni", "4a", 0, 0, 0], ["Si", "8c", 0.25, 0.25, 0.25]], "relaxed_in": "r²SCAN", "starting_structure": "a measured one from the Crystallography Open Database"}, "values": {"replaces": "Si", "heat_of_solution_from_its_element_eV": -0.64, "chemical_potential_of_the_replaced_atom_for_that_heat_from_its_element_eV": -0.1, "heat_of_solution_at_saturation_eV": -0.3, "change_of_volume_Å3_per_solute_atom": 2.4, "strongest_binding_with_a_neighbouring_vacancy_that_is_not_rare_at_that_chemical_potential_eV": -0.34, "that_vacancy_is_of": "Si"}, "ground_state": {"method": "r²SCAN", "program": "dft", "energy_above_hull_meV_per_atom": 0, "magnetic_order": "none"}, "notes_on_the_results": {"notes": ["Its heat of solution on Si is −0.64 eV, counted from hcp Mg (space group P6_3/mmc), so dissolving it gives off heat. That is for the growth of the host that favours the solute most, with a chemical potential, counted from the element at 0 K, of −0.10 eV for Si, in equilibrium with solid NiSi from the Materials Project. It would be 3.24 eV on Ni, in the growth that favours each. So those differences aren't site preferences. In a growth in which the host is poorest in Si, the Mg prefers the site of Si to that of Ni by 4.09 eV. In a growth in which the host is poorest in Ni, the Mg prefers the site of Si to that of Ni by 3.77 eV. At saturation the heat on Si is −0.30 eV, with chemical potentials, counted from the elements at 0 K, of −0.34 eV for Mg and −0.10 eV for Si, in equilibrium with solid MgNiSi (structure by analogy). That heat depends on how stable solid MgNiSi really is, for which only a predicted structure was used. With little or no cost even then, it may dissolve far beyond the dilute limit, or form a compound that isn't listed.", "Relaxing moves the nearest atoms: 4 Ni by 0.12 Å outwards on average; 6 Si by under 0.01 Å on average. By the cell's stress and the host's bulk modulus, each atom of Mg would swell the crystal by 2.4 Å³, or 18% of a mean atom's volume. No moment was put on the solute.", "Its binding energy with a vacancy of Si at 2.69 Å is −0.34 eV, so they repel. There the Mg, which is on Si, moves 0.30 Å towards the empty site. With other neighbours it is 0.09 eV for Ni at 2.33 Å. Each is counted from the solute and the vacancy in cells of their own, with every cell corrected for its strain. A lone vacancy takes 0.14 eV on Si and 1.73 eV on Ni, in the growth for which the heat of solution is given. A kind that takes over 0.3 eV more than the cheapest is rare, and its binding doesn't count."]}, "run_times": {"this_property": ["Choice of a supercell: 4 s on 16 vCPUs (AMD EPYC).", "r²SCAN single point, 3 runs (3 atoms, 5,488 k-points): 6 to 7 s each on 4 vCPUs, summing to 19 s.", "r²SCAN single point, 12 runs: from 15 s (47 atoms, 3×3×3 k-mesh, spin-polarised) to 2.6 min (47 atoms, 7×7×7 k-mesh) on 16 vCPUs, summing to 8.6 min.", "r²SCAN relaxation in a fixed cell, 12 runs (3×3×3 k-mesh): from 10 s (47 atoms, 5 steps) to 41 s (47 atoms, 6 steps) on 16 vCPUs (AMD EPYC), summing to 3.9 min.", "Together these used 3.4 vCPU-hours.", "Its runs, timed or not, include those on the perfect crystal, but not any shared ones behind its elements' energies and its competing phases."]}}